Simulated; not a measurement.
{"series": "Co(CH2CHCH2)(CO)* → Co(CO)* + CH2CHCH2* on CoSi(100)", "what_changes": "the layer that covers the face", "about": "These values are gathered from the members' own records, and the series may have further members that aren't given here. A pair of members is compared in the methods that have both. The methods disagree on it if two put it in opposite orders, each by more than any stated margin, and it's otherwise too close to tell if one is within that margin. Signs are counted likewise. A percentage is null where the mean size is within the margin. Agreement between methods doesn't show that they're right.", "quantities": [{"quantity": "the top above the reactants, in eV", "methods_and_checks": ["Plane-wave PAW DFT. rev-vdW-DF2 made the structures and vibrations, from starts that learned potentials proposed, and r²SCAN+rVV10, optB88-vdW and RPBE are single points on those structures. optB88-vdW is close kin to rev-vdW-DF2, so their agreement shows little. RPBE has no dispersion, so it binds large fragments too weakly, to the slab and to each other. A star marks what is adsorbed. Energies are electronic, with no zero-point energy unless they say so. PET-MAD ran with D3 dispersion. A covered cell keeps its whole layer, and no barrier to getting through that is counted. Against 15 barriers of small molecules on Ru, Rh, Ir and NiAl, derived from measurements (three are those of functionals that match molecular beams, one of them RPBE), the mean absolute error was 0.41 eV (46% of the mean size) in rev-vdW-DF2, 0.50 (55%) in r²SCAN+rVV10, 0.35 (39%) in optB88-vdW and 0.16 (18%) in RPBE. On average rev-vdW-DF2 put the 7 from the gas 0.56 eV (77%) too low, the 5 splittings on the surface 0.29 eV (31%) too low and the 3 recombinations 0.28 eV (22%) too high. In rev-vdW-DF2, 29 differences between them of over 0.2 eV (0.87 on average) were 58% off, and 86% had the right sign. So rev-vdW-DF2 missed our pass mark (0.2 eV and 25%, with differences under 50% off and 85% right in sign). RPBE met it. Trends between faces are barely tested. No measured case had a halogen, a precursor or a large ligand, or was on Mo or a silicide. That check is of clean faces. Among spectators only two values were checked, water's binding among O on Ru and CO's barrier to burning among O on Rh (with 0.44 of a layer, against the measured 0.5), and the mean absolute error was 0.18 eV (20% of the mean size) in rev-vdW-DF2, 0.33 (37%) in r²SCAN+rVV10, 0.18 (21%) in optB88-vdW and 0.27 (30%) in RPBE. These are too few for a pass."], "members": [{"member": "none", "rev-vdW-DF2": 1.03, "optB88-vdW": 0.9, "RPBE": 0.81}, {"member": "Si*, 15 in the cell, or 12.8 a nm²", "note": "Its own record lists doubts. ", "rev-vdW-DF2": 0.96, "r²SCAN+rVV10": 1.15, "optB88-vdW": 1.02, "RPBE": 1.02}]}]}